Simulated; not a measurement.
{"series": "Core levels after adsorption of compounds of Al on bare β-Si₃N₄(0001)", "what_changes": "the ligands", "about": "These values are gathered from the members' own records, and the series may have further members that aren't given here. A pair of members is compared in the methods that have both. The methods disagree on it if two put it in opposite orders, each by more than any stated margin, and it's otherwise too close to tell if one is within that margin. Signs are counted likewise. A percentage is null where the mean size is within the margin. Agreement between methods doesn't show that they're right.", "quantities": [{"quantity": "Al 2p3/2 binding energy from the clean face's vacuum level, in eV", "methods_and_checks": ["Plane-wave PAW DFT in VASP 6.6.1, as the difference of total energies with and without a core hole, corrected on a surface for the hole's periodic images. Each functional takes the same structure, which r²SCAN+rVV10 in our DFT code relaxed, mostly from a learned potential's proposal. Each element's binding energies are tied to one measured line, so the functionals' agreement on their size shows little, and it's their changes between members that test them. The runs have a frozen core, and on our test molecules r²SCAN's 2p shifts of Al, Si, P and S were on average 6 to 7% larger than all-electron PySCF's, by up to 0.6 eV, and some metals' were off by as large a share or more. A small shift whose initial- and final-state parts nearly cancel can be off by a larger one. A member with unlike atoms of an element gives the sort that its note names. Unless the quantity names an element, that atom can be of another element from one member to the next, as the one that binds comes first. Outside metals each face has its own zero, its vacuum level, so a change of binding energy between faces includes that of their potentials, and spectra wouldn't show it as it stands. Members can differ in their site and coverage, and their own records have the known errors."], "members": [{"member": "AlCl3", "note": "2p3/2 of Al in AlCl3, bonded to 3 Cl, and to N of the surface; its sort is unchecked against measurements", "r²SCAN": 81.33, "HSE06": 81.29, "PBEsol": 81.06}, {"member": "AlMe2Cl", "note": "2p3/2 of Al in AlMe2Cl, bonded to 2 C and Cl, and to N of the surface; its sort is unchecked against measurements", "r²SCAN": 81.04, "HSE06": 81.04, "PBEsol": 80.84}, {"member": "AlMe3", "note": "2p3/2 of Al in AlMe3, bonded to 3 C, and to N of the surface; its sort is unchecked against measurements", "r²SCAN": 81.04, "HSE06": 81.08, "PBEsol": 80.79}, {"member": "AlMe2(OiPr)", "note": "2p3/2 of Al in AlMe2(OiPr), bonded to O and 2 C, and to N of the surface; its sort is unchecked against measurements", "r²SCAN": 80.86, "HSE06": 80.84, "PBEsol": 80.68}, {"member": "AlEt3", "note": "2p3/2 of Al in AlEt3, bonded to 3 C, and to N of the surface; its sort is unchecked against measurements", "r²SCAN": 79.4, "HSE06": 79.34, "PBEsol": 79.27}], "agreement": {"margin": 0.1, "all methods": {"on_each_member's_sign": {"agree": 5, "disagree": 0}, "on_each_pair's_order": {"agree": 9, "disagree": 0, "too_close_to_tell": 1}}, "HSE06 against r²SCAN": {"on_each_member's_sign": {"agree": 5, "disagree": 0}, "on_each_pair's_order": {"agree": 9, "disagree": 0, "too_close_to_tell": 1}, "mean_difference": -0.016, "mean_absolute_difference_as_percent_of_the_mean_size": 0.0, "mean_absolute_difference_in_changes_between_members_as_percent_of_their_mean_size": 5.9}, "PBEsol against r²SCAN": {"on_each_member's_sign": {"agree": 5, "disagree": 0}, "on_each_pair's_order": {"agree": 9, "disagree": 0, "too_close_to_tell": 1}, "mean_difference": -0.206, "mean_absolute_difference_as_percent_of_the_mean_size": 0.3, "mean_absolute_difference_in_changes_between_members_as_percent_of_their_mean_size": 8.7}}}, {"quantity": "shift of the named atom's line from the free molecule's, in eV", "methods_and_checks": ["Plane-wave PAW DFT in VASP 6.6.1, as the difference of total energies with and without a core hole, corrected on a surface for the hole's periodic images. Each functional takes the same structure, which r²SCAN+rVV10 in our DFT code relaxed, mostly from a learned potential's proposal. Each element's binding energies are tied to one measured line, so the functionals' agreement on their size shows little, and it's their changes between members that test them. The runs have a frozen core, and on our test molecules r²SCAN's 2p shifts of Al, Si, P and S were on average 6 to 7% larger than all-electron PySCF's, by up to 0.6 eV, and some metals' were off by as large a share or more. A small shift whose initial- and final-state parts nearly cancel can be off by a larger one. A member with unlike atoms of an element gives the sort that its note names. Unless the quantity names an element, that atom can be of another element from one member to the next, as the one that binds comes first. Outside metals each face has its own zero, its vacuum level, so a change of binding energy between faces includes that of their potentials, and spectra wouldn't show it as it stands. Members can differ in their site and coverage, and their own records have the known errors."], "members": [{"member": "AlCl3", "note": "2p3/2 of Al in AlCl3, bonded to 3 Cl, and to N of the surface; counted from free AlCl3's Al bonded to 3 Cl; its sort is unchecked against measurements", "r²SCAN": -1.31, "HSE06": -1.35, "PBEsol": -1.34}, {"member": "AlMe2Cl", "note": "2p3/2 of Al in AlMe2Cl, bonded to 2 C and Cl, and to N of the surface; counted from free AlMe2Cl's Al bonded to 2 C and Cl; its sort is unchecked against measurements", "r²SCAN": 0.59, "HSE06": 0.6, "PBEsol": 0.47}, {"member": "AlMe3", "note": "2p3/2 of Al in AlMe3, bonded to 3 C, and to N of the surface; counted from free AlMe3's Al bonded to 3 C; its sort is unchecked against measurements", "r²SCAN": 1.7, "HSE06": 1.77, "PBEsol": 1.47}, {"member": "AlMe2(OiPr)", "note": "2p3/2 of Al in AlMe2(OiPr), bonded to O and 2 C, and to N of the surface; counted from free AlMe2(OiPr)'s Al bonded to O and 2 C; its sort is unchecked against measurements", "r²SCAN": 1.42, "HSE06": 1.41, "PBEsol": 1.31}, {"member": "AlEt3", "note": "2p3/2 of Al in AlEt3, bonded to 3 C, and to N of the surface; counted from free AlEt3's Al bonded to 3 C; its sort is unchecked against measurements", "r²SCAN": 0.49, "HSE06": 0.46, "PBEsol": 0.39}], "agreement": {"margin": 0.1, "all methods": {"on_each_member's_sign": {"agree": 5, "disagree": 0}, "on_each_pair's_order": {"agree": 9, "disagree": 0, "too_close_to_tell": 1}}, "HSE06 against r²SCAN": {"on_each_member's_sign": {"agree": 5, "disagree": 0}, "on_each_pair's_order": {"agree": 9, "disagree": 0, "too_close_to_tell": 1}, "mean_difference": 0.0, "mean_absolute_difference_as_percent_of_the_mean_size": 2.9, "mean_absolute_difference_in_changes_between_members_as_percent_of_their_mean_size": 3.7}, "PBEsol against r²SCAN": {"on_each_member's_sign": {"agree": 5, "disagree": 0}, "on_each_pair's_order": {"agree": 9, "disagree": 0, "too_close_to_tell": 1}, "mean_difference": -0.118, "mean_absolute_difference_as_percent_of_the_mean_size": 10.7, "mean_absolute_difference_in_changes_between_members_as_percent_of_their_mean_size": 6.0}}}, {"quantity": "Cl 2p3/2 binding energy from the clean face's vacuum level, in eV", "methods_and_checks": ["Plane-wave PAW DFT in VASP 6.6.1, as the difference of total energies with and without a core hole, corrected on a surface for the hole's periodic images. Each functional takes the same structure, which r²SCAN+rVV10 in our DFT code relaxed, mostly from a learned potential's proposal. Each element's binding energies are tied to one measured line, so the functionals' agreement on their size shows little, and it's their changes between members that test them. The runs have a frozen core, and on our test molecules r²SCAN's 2p shifts of Al, Si, P and S were on average 6 to 7% larger than all-electron PySCF's, by up to 0.6 eV, and some metals' were off by as large a share or more. A small shift whose initial- and final-state parts nearly cancel can be off by a larger one. A member with unlike atoms of an element gives the sort that its note names. Unless the quantity names an element, that atom can be of another element from one member to the next, as the one that binds comes first. Outside metals each face has its own zero, its vacuum level, so a change of binding energy between faces includes that of their potentials, and spectra wouldn't show it as it stands. Members can differ in their site and coverage, and their own records have the known errors."], "members": [{"member": "AlCl3", "note": "2p3/2 of Cl in AlCl3, bonded to Al, and to Si of the surface; its sort is unchecked against measurements", "r²SCAN": 206.4, "HSE06": 206.39, "PBEsol": 206.35}, {"member": "AlMe2Cl", "note": "2p3/2 of Cl in AlMe2Cl, bonded to Al, and to Si of the surface; its sort is unchecked against measurements", "r²SCAN": 206.47, "HSE06": 206.46, "PBEsol": 206.42}], "agreement": {"margin": 0.1, "all methods": {"on_each_member's_sign": {"agree": 2, "disagree": 0}, "on_each_pair's_order": {"agree": 0, "disagree": 0, "too_close_to_tell": 1}}, "HSE06 against r²SCAN": {"on_each_member's_sign": {"agree": 2, "disagree": 0}, "on_each_pair's_order": {"agree": 0, "disagree": 0, "too_close_to_tell": 1}, "mean_difference": -0.01, "mean_absolute_difference_as_percent_of_the_mean_size": 0.0, "mean_absolute_difference_in_changes_between_members_as_percent_of_their_mean_size": null}, "PBEsol against r²SCAN": {"on_each_member's_sign": {"agree": 2, "disagree": 0}, "on_each_pair's_order": {"agree": 0, "disagree": 0, "too_close_to_tell": 1}, "mean_difference": -0.05, "mean_absolute_difference_as_percent_of_the_mean_size": 0.0, "mean_absolute_difference_in_changes_between_members_as_percent_of_their_mean_size": null}}}, {"quantity": "shift from the substrate's own line, of a surface atom that the species has changed, in eV", "methods_and_checks": ["Plane-wave PAW DFT in VASP 6.6.1, as the difference of total energies with and without a core hole, corrected on a surface for the hole's periodic images. Each functional takes the same structure, which r²SCAN+rVV10 in our DFT code relaxed, mostly from a learned potential's proposal. Each element's binding energies are tied to one measured line, so the functionals' agreement on their size shows little, and it's their changes between members that test them. The runs have a frozen core, and on our test molecules r²SCAN's 2p shifts of Al, Si, P and S were on average 6 to 7% larger than all-electron PySCF's, by up to 0.6 eV, and some metals' were off by as large a share or more. A small shift whose initial- and final-state parts nearly cancel can be off by a larger one. A member with unlike atoms of an element gives the sort that its note names. Unless the quantity names an element, that atom can be of another element from one member to the next, as the one that binds comes first. Outside metals each face has its own zero, its vacuum level, so a change of binding energy between faces includes that of their potentials, and spectra wouldn't show it as it stands. Members can differ in their site and coverage, and their own records have the known errors."], "members": [{"member": "AlCl3", "note": "2p3/2 of surface Si bonded to 3 N, and to Cl of the species; the mean of 1 at 0.49 and 1 at 1.31 in r²SCAN; its sort is unchecked against measurements", "r²SCAN": 0.9, "HSE06": 0.97, "PBEsol": 0.85}, {"member": "AlMe2Cl", "note": "2p3/2 of surface Si bonded to 3 N, and to C of the species; its sort is unchecked against measurements", "r²SCAN": -0.33, "HSE06": -0.32, "PBEsol": -0.3}, {"member": "AlMe3", "note": "2p3/2 of surface Si bonded to 3 N, and to C of the species; its sort is unchecked against measurements", "r²SCAN": -0.09, "HSE06": -0.06, "PBEsol": -0.08}, {"member": "AlMe2(OiPr)", "note": "2p3/2 of surface Si bonded to 3 N, and to O of the species; its sort is unchecked against measurements", "r²SCAN": 1.17, "HSE06": 1.22, "PBEsol": 1.12}, {"member": "AlEt3", "note": "2p3/2 of surface Si bonded to 3 N, and to C of the species; its sort is unchecked against measurements", "r²SCAN": -0.57, "HSE06": -0.56, "PBEsol": -0.53}], "agreement": {"margin": 0.1, "all methods": {"on_each_member's_sign": {"agree": 4, "disagree": 0, "too_close_to_tell": 1}, "on_each_pair's_order": {"agree": 10, "disagree": 0}}, "HSE06 against r²SCAN": {"on_each_member's_sign": {"agree": 4, "disagree": 0, "too_close_to_tell": 1}, "on_each_pair's_order": {"agree": 10, "disagree": 0}, "mean_difference": 0.034, "mean_absolute_difference_as_percent_of_the_mean_size": 5.6, "mean_absolute_difference_in_changes_between_members_as_percent_of_their_mean_size": 3.4}, "PBEsol against r²SCAN": {"on_each_member's_sign": {"agree": 4, "disagree": 0, "too_close_to_tell": 1}, "on_each_pair's_order": {"agree": 10, "disagree": 0}, "mean_difference": -0.004, "mean_absolute_difference_as_percent_of_the_mean_size": 5.9, "mean_absolute_difference_in_changes_between_members_as_percent_of_their_mean_size": 5.5}}}, {"quantity": "C 1s binding energy from the clean face's vacuum level, in eV", "methods_and_checks": ["Plane-wave PAW DFT in VASP 6.6.1, as the difference of total energies with and without a core hole, corrected on a surface for the hole's periodic images. Each functional takes the same structure, which r²SCAN+rVV10 in our DFT code relaxed, mostly from a learned potential's proposal. Each element's binding energies are tied to one measured line, so the functionals' agreement on their size shows little, and it's their changes between members that test them. The runs have a frozen core, and on our test molecules r²SCAN's 2p shifts of Al, Si, P and S were on average 6 to 7% larger than all-electron PySCF's, by up to 0.6 eV, and some metals' were off by as large a share or more. A small shift whose initial- and final-state parts nearly cancel can be off by a larger one. A member with unlike atoms of an element gives the sort that its note names. Unless the quantity names an element, that atom can be of another element from one member to the next, as the one that binds comes first. Outside metals each face has its own zero, its vacuum level, so a change of binding energy between faces includes that of their potentials, and spectra wouldn't show it as it stands. Members can differ in their site and coverage, and their own records have the known errors."], "members": [{"member": "AlMe2Cl", "note": "1s of C in AlMe2Cl, bonded to 3 H and Al, and to Si of the surface; its sort is unchecked against measurements", "r²SCAN": 291.16, "HSE06": 291.19, "PBEsol": 291.15}, {"member": "AlMe3", "note": "1s of C in AlMe3, bonded to 3 H and Al, and to Si of the surface; its sort is unchecked against measurements", "r²SCAN": 290.3, "HSE06": 290.33, "PBEsol": 290.35}, {"member": "AlMe2(OiPr)", "note": "1s of C in AlMe2(OiPr), bonded to 3 H and Al, and to Si of the surface; its sort is unchecked against measurements", "r²SCAN": 291.16, "HSE06": 291.18, "PBEsol": 291.15}, {"member": "AlEt3", "note": "1s of C in AlEt3, bonded to 2 H, C and Al, and to Si of the surface; its sort is unchecked against measurements", "r²SCAN": 290.5, "HSE06": 290.52, "PBEsol": 290.55}], "agreement": {"margin": 0.1, "all methods": {"on_each_member's_sign": {"agree": 4, "disagree": 0}, "on_each_pair's_order": {"agree": 5, "disagree": 0, "too_close_to_tell": 1}}, "HSE06 against r²SCAN": {"on_each_member's_sign": {"agree": 4, "disagree": 0}, "on_each_pair's_order": {"agree": 5, "disagree": 0, "too_close_to_tell": 1}, "mean_difference": 0.025, "mean_absolute_difference_as_percent_of_the_mean_size": 0.0, "mean_absolute_difference_in_changes_between_members_as_percent_of_their_mean_size": 1.2}, "PBEsol against r²SCAN": {"on_each_member's_sign": {"agree": 4, "disagree": 0}, "on_each_pair's_order": {"agree": 5, "disagree": 0, "too_close_to_tell": 1}, "mean_difference": 0.02, "mean_absolute_difference_as_percent_of_the_mean_size": 0.0, "mean_absolute_difference_in_changes_between_members_as_percent_of_their_mean_size": 7.4}}}]}